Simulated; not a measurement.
{"formula": "La2ReOs2B5", "space_group": "C2", "property": "electric field gradients and quadrupole couplings", "method": {"name": "r²SCAN", "program": "dft", "known_error": "These runs use's own PAW data, which differ from the ground state's."}, "notes": ["The gradients are for atoms at rest. Vzz is the tensor's principal value of largest size. A coupling is the size of eQVzz/h, for the isotope's tabulated quadrupole moment Q (Stone, IAEA, INDC(NDS)-0833, 2021). A site's number counts its element's sites in the structure's order.", "Spin–orbit coupling is left out, which can move the gradients at and beside Re and Os. In our tests it moved some heavy elements' by next to nothing, and Bi's in Bi₂Se₃ by over half.", "We haven't compared a gradient at Os with measurement, so the known error doesn't cover it."], "caution": "Some of these results are doubtful; see the notes after them.", "structure": {"cell": {"a": 10.828, "b": 4.11, "c": 8.104, "beta": 125.31}, "sites": [["La", "4c", 0.1663, 0, 0.7608], ["Re", "2a", 0, 0.2246, 0], ["Os", "4c", 0.1326, 0.49, 0.4055], ["B", "2b", 0, 0.4963, 0.5], ["B", "4c", 0.0279, 0.731, 0.1209], ["B", "4c", 0.1437, 0.0043, 0.3144]], "relaxed_in": "r²SCAN", "starting_structure": "a calculated one from the Open Quantum Materials Database"}, "values": {"sites": {"La": {"Vzz_1e21_V_per_m2": -19.2, "asymmetry": 0.33, "isotope": "139La", "quadrupole_coupling_size_MHz": 95.6, "highest_NQR_line_MHz": 20.3}, "Re": {"Vzz_1e21_V_per_m2": 50.2, "asymmetry": 0.52, "isotope": "187Re", "quadrupole_coupling_size_MHz": 2353, "highest_NQR_line_MHz": 674}, "Os": {"Vzz_1e21_V_per_m2": -12.7, "asymmetry": 0.82, "Vzz_axis": "towards a neighbouring B", "isotope": "189Os", "quadrupole_coupling_size_MHz": 263, "highest_NQR_line_MHz": 146}, "B1": {"Vzz_1e21_V_per_m2": -1.86, "asymmetry": 0.08, "isotope": "11B", "quadrupole_coupling_size_MHz": 1.82, "highest_NQR_line_MHz": 0.913}, "B2": {"Vzz_1e21_V_per_m2": 1.72, "asymmetry": 0.37, "isotope": "11B", "quadrupole_coupling_size_MHz": 1.68, "highest_NQR_line_MHz": 0.861}, "B3": {"Vzz_1e21_V_per_m2": 1.24, "asymmetry": 0.23, "isotope": "11B", "quadrupole_coupling_size_MHz": 1.22, "highest_NQR_line_MHz": 0.615}}}, "ground_state": {"method": "r²SCAN", "program": "dft", "energy_above_hull_meV_per_atom": 0, "magnetic_order": "none"}, "notes_on_the_results": {"notes": ["By Löwdin's projections in the DFT code, Os's d orbitals hold 6.80 electrons, and dxy + dx²−y² − (dxz + dyz)/2 − dz² is +0.05, with z along the axis of Vzz. These counts move charge from anions to cations, so they compare only between sites with like neighbours, and to about 0.03 electron. A positive imbalance makes Vzz more positive, but uneven p orbitals, which aren't counted, often outweigh it.", "At La, Re, B1, B2 and B3, a coarser mesh of k-points may change the gradient by up to a quarter, or by 0.04 × 10²¹ V/m² where it is small.", "Where the asymmetry is near 1, Vzz's sign and axis say little."]}, "run_times": {"this_property": ["r²SCAN single point with electric field gradients (10 atoms, 2,688 k-points): 3.5 min on 16 vCPUs (Intel Xeon).", "r²SCAN single point with electric field gradients on a coarser k-mesh as a check (10 atoms, 1,344 k-points): 2.4 min on 4 vCPUs (Intel Xeon).", "r²SCAN single point (10 atoms, 576 k-points): 20 s on 16 vCPUs (Intel Xeon).", "Together these used 71 vCPU-minutes."]}}